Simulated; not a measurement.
{"series": "insertion in a surface bond, as the crystal changes (reaction: SiH₂(g) + H* → SiH₃*; face: (001)-2×1; cover of the other sites: H; strain: that of growth on Si; at a surface Si atom)", "what_changes": "the crystal", "about": "These values are gathered from the members' own records, and the series may have further members that aren't given here. A pair of members is compared in the methods that have both. The methods disagree on it if two put it in opposite orders, each by more than any stated margin, and it's otherwise too close to tell if one is within that margin. Signs are counted likewise. A percentage is null where the mean size is within the margin. Agreement between methods doesn't show that they're right.", "quantities": [{"quantity": "the largest rise on the whole way from the reactants to the products, any desorption included, in eV", "methods_and_checks": ["Plane-wave PAW DFT on slabs in the DFT code, with no zero-point terms. A learned potential proposed the structures, r²SCAN+rVV10 converged them, and any other method is a single point on those. This sort of step hasn't been checked against measurements. Where 17 of our saddles' energies from the gas were set against experiments, mostly for small molecules on silicon and metals, r²SCAN+rVV10 was off by 0.38 eV on average (70% of their mean size), and too low in 16. On the same structures the error was 0.30 eV (55%) in rev-vdW-DF2, 0.28 eV (51%) in RPBE. RPBE has no dispersion term, so can put a state that dispersion binds, as it does a large adsorbed molecule, far too high. The methods' agreement is therefore also counted without it. A value “on a cluster” is a hybrid's on the slab, corrected to the named method on a cluster that is cut from it, and so isn't independent of that hybrid's."], "members": [{"member": "Si", "note": "No saddle was found. Its own record lists a doubt.", "r²SCAN+rVV10": 0.0}, {"member": "Si₀.₅Ge₀.₅", "note": "No saddle was found. Its own record lists a doubt.", "r²SCAN+rVV10": 0.0}, {"member": "Si₀.₇₅Ge₀.₂₅", "note": "No saddle was found. Its own record lists a doubt.", "r²SCAN+rVV10": 0.0}]}, {"quantity": "the reaction energy, in eV", "methods_and_checks": ["Plane-wave PAW DFT on slabs in the DFT code, with no zero-point terms. A learned potential proposed the structures, r²SCAN+rVV10 converged them, and any other method is a single point on those. This sort of step hasn't been checked against measurements. Where 17 of our saddles' energies from the gas were set against experiments, mostly for small molecules on silicon and metals, r²SCAN+rVV10 was off by 0.38 eV on average (70% of their mean size), and too low in 16. On the same structures the error was 0.30 eV (55%) in rev-vdW-DF2, 0.28 eV (51%) in RPBE. RPBE has no dispersion term, so can put a state that dispersion binds, as it does a large adsorbed molecule, far too high. The methods' agreement is therefore also counted without it. A value “on a cluster” is a hybrid's on the slab, corrected to the named method on a cluster that is cut from it, and so isn't independent of that hybrid's."], "members": [{"member": "Si", "note": "Its own record lists a doubt.", "r²SCAN+rVV10": -2.98, "CCSD(T) on a cluster": -2.74, "HSE06-D3(BJ)": -3.04, "rev-vdW-DF2": -2.75, "RPBE": -2.47, "ωB97M-V": -2.68}, {"member": "Si₀.₅Ge₀.₅", "note": "Its own record lists a doubt.", "r²SCAN+rVV10": -2.99, "CCSD(T) on a cluster": -2.74, "HSE06-D3(BJ)": -3.05, "rev-vdW-DF2": -2.76, "RPBE": -2.47, "ωB97M-V": -2.68}, {"member": "Si₀.₇₅Ge₀.₂₅", "note": "Its own record lists a doubt.", "r²SCAN+rVV10": -2.98, "CCSD(T) on a cluster": -2.74, "HSE06-D3(BJ)": -3.04, "rev-vdW-DF2": -2.76, "RPBE": -2.48, "ωB97M-V": -2.68}], "agreement": {"margin": 0.03, "all methods but CCSD(T) on a cluster and RPBE": {"on_each_member's_sign": {"agree": 3, "disagree": 0}, "on_each_pair's_order": {"agree": 0, "disagree": 0, "too_close_to_tell": 3}}, "all methods": {"on_each_member's_sign": {"agree": 3, "disagree": 0}, "on_each_pair's_order": {"agree": 0, "disagree": 0, "too_close_to_tell": 3}}, "HSE06-D3(BJ) against r²SCAN+rVV10": {"on_each_member's_sign": {"agree": 3, "disagree": 0}, "on_each_pair's_order": {"agree": 0, "disagree": 0, "too_close_to_tell": 3}, "mean_difference": -0.06, "mean_absolute_difference_as_percent_of_the_mean_size": 2.0, "mean_absolute_difference_in_changes_between_members_as_percent_of_their_mean_size": null}, "rev-vdW-DF2 against r²SCAN+rVV10": {"on_each_member's_sign": {"agree": 3, "disagree": 0}, "on_each_pair's_order": {"agree": 0, "disagree": 0, "too_close_to_tell": 3}, "mean_difference": 0.227, "mean_absolute_difference_as_percent_of_the_mean_size": 7.6, "mean_absolute_difference_in_changes_between_members_as_percent_of_their_mean_size": null}, "ωB97M-V against r²SCAN+rVV10": {"on_each_member's_sign": {"agree": 3, "disagree": 0}, "on_each_pair's_order": {"agree": 0, "disagree": 0, "too_close_to_tell": 3}, "mean_difference": 0.303, "mean_absolute_difference_as_percent_of_the_mean_size": 10.2, "mean_absolute_difference_in_changes_between_members_as_percent_of_their_mean_size": null}, "CCSD(T) on a cluster against r²SCAN+rVV10": {"on_each_member's_sign": {"agree": 3, "disagree": 0}, "on_each_pair's_order": {"agree": 0, "disagree": 0, "too_close_to_tell": 3}, "mean_difference": 0.243, "mean_absolute_difference_as_percent_of_the_mean_size": 8.2, "mean_absolute_difference_in_changes_between_members_as_percent_of_their_mean_size": null}, "RPBE against r²SCAN+rVV10": {"on_each_member's_sign": {"agree": 3, "disagree": 0}, "on_each_pair's_order": {"agree": 0, "disagree": 0, "too_close_to_tell": 3}, "mean_difference": 0.51, "mean_absolute_difference_as_percent_of_the_mean_size": 17.1, "mean_absolute_difference_in_changes_between_members_as_percent_of_their_mean_size": null}}}]}